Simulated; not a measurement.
{"formula": "CuTh2(PO4)3", "space_group": "C2/c", "property": "band gap", "method": {"name": "HSE06, without phonons or spin–orbit coupling, but for the values that name the coupling", "program": "dft"}, "notes": ["The change that spin–orbit coupling makes to the gap is from HSE06 made self-consistent with it.", "Coordinates of k are in the reciprocal axes of the conventional cell."], "structure": {"cell": {"a": 22.249, "b": 6.758, "c": 7.059, "beta": 109.77}, "sites": [["Cu", "4a", 0, 0, 0], ["Th", "8f", 0.1398, 0.3535, 0.1239], ["P", "4e", 0, 0.3571, 0.25], ["P", "8f", 0.1813, 0.182, 0.6685], ["O", "8f", 0.0351, 0.2219, 0.1424], ["O", "8f", 0.0523, 0.4837, 0.3923], ["O", "8f", 0.1451, 0.0128, 0.1123], ["O", "8f", 0.1522, 0.3144, 0.7971], ["O", "8f", 0.1718, 0.3123, 0.4807], ["O", "8f", 0.2484, 0.3544, 0.2168]], "relaxed_in": "r²SCAN", "starting_structure": "a measured one from the Crystallography Open Database"}, "values": {"band_gap_eV": 4.89, "gap_type": "direct", "valence_top_at": "Γ", "conduction_bottom_at": "Γ", "least_direct_gap_eV": 4.89, "band_gap_with_spin_orbit_eV": 4.89, "least_direct_gap_with_spin_orbit_eV": 4.89}, "ground_state": {"method": "r²SCAN", "program": "dft", "energy_above_hull_meV_per_atom": 0, "band_gap_eV": 3.36, "band_gap_with_spin_orbit_eV": 3.37, "magnetic_order": "none"}, "notes_on_the_results": {"notes": ["The valence bands are as high at the zone-boundary point k = (1, 0, 0), to within 0.01 eV."], "on_the_method": {"known_error": "In our tests on crystals other than halides to which it gave 4 to 6 eV, HSE06 missed 14 measured band gaps by 0.4 eV on average, nearly always too narrow, and 28 edges of absorption by as much, either way."}}, "run_times": {"this_property": ["HSE06 single point with band energies, 2 runs (36 atoms): 29 s (9 k-points, bands at 1 k-point) and 44 s (15 k-points, bands at 5 k-points) on 16 vCPUs (AMD EPYC).", "HSE06+SOC single point with band energies (36 atoms, 9 k-points, bands at 1 k-point): 2.2 min on 32 vCPUs (AMD EPYC).", "Together these used 89 vCPU-minutes."]}}